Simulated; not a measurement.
{"series": "Rh(Cp)* → Rh(cyclo[CCHCHCHCH])* + H* (Cp is cyclopentadienyl, C5H5) on MnP-type RhSi(011)", "what_changes": "the layer that covers the face", "about": "These values are gathered from the members' own records, and the series may have further members that aren't given here. A pair of members is compared in the methods that have both. The methods disagree on it if two put it in opposite orders, each by more than any stated margin, and it's otherwise too close to tell if one is within that margin. Signs are counted likewise. A percentage is null where the mean size is within the margin. Agreement between methods doesn't show that they're right.", "quantities": [{"quantity": "the top above the reactants, in eV", "methods_and_checks": ["Plane-wave PAW DFT. rev-vdW-DF2 made the structures and vibrations, from starts that learned potentials proposed, and r²SCAN+rVV10, optB88-vdW and RPBE are single points on those structures. optB88-vdW is close kin to rev-vdW-DF2, so their agreement shows little. RPBE has no dispersion, so it binds large fragments too weakly, to the slab and to each other. A star marks what is adsorbed. Energies are electronic, with no zero-point energy unless they say so. PET-MAD ran with D3 dispersion. A covered cell keeps its whole layer, and no barrier to getting through that is counted. Against 15 barriers of small molecules on Ru, Rh, Ir and NiAl, derived from measurements (three are those of functionals that match molecular beams, one of them RPBE), the mean absolute error was 0.41 eV (46% of the mean size) in rev-vdW-DF2, 0.50 (55%) in r²SCAN+rVV10, 0.35 (39%) in optB88-vdW and 0.16 (18%) in RPBE. On average rev-vdW-DF2 put the 7 from the gas 0.56 eV (77%) too low, the 5 splittings on the surface 0.29 eV (31%) too low and the 3 recombinations 0.28 eV (22%) too high. In rev-vdW-DF2, 29 differences between them of over 0.2 eV (0.87 on average) were 58% off, and 86% had the right sign. So rev-vdW-DF2 missed our pass mark (0.2 eV and 25%, with differences under 50% off and 85% right in sign). RPBE met it. Trends between faces are barely tested. No measured case had a halogen, a precursor or a large ligand, or was on Mo or a silicide. That check is of clean faces. Among spectators only two values were checked, water's binding among O on Ru and CO's barrier to burning among O on Rh (with 0.44 of a layer, against the measured 0.5), and the mean absolute error was 0.18 eV (20% of the mean size) in rev-vdW-DF2, 0.33 (37%) in r²SCAN+rVV10, 0.18 (21%) in optB88-vdW and 0.27 (30%) in RPBE. These are too few for a pass."], "members": [{"member": "none", "rev-vdW-DF2": 1.66, "r²SCAN+rVV10": 1.82, "optB88-vdW": 1.7, "RPBE": 2.05}, {"member": "Si*, 24 in the cell, or 15.2 a nm²", "note": "Its own record lists doubts.", "rev-vdW-DF2": 1.36, "r²SCAN+rVV10": 1.31, "optB88-vdW": 1.42, "RPBE": 1.74}], "agreement": {"margin": 0.05, "all methods but RPBE": {"on_each_member's_sign": {"agree": 2, "disagree": 0}, "on_each_pair's_order": {"agree": 1, "disagree": 0}}, "all methods": {"on_each_member's_sign": {"agree": 2, "disagree": 0}, "on_each_pair's_order": {"agree": 1, "disagree": 0}}, "r²SCAN+rVV10 against rev-vdW-DF2": {"on_each_member's_sign": {"agree": 2, "disagree": 0}, "on_each_pair's_order": {"agree": 1, "disagree": 0}, "mean_difference": 0.055, "mean_absolute_difference_as_percent_of_the_mean_size": 7.0, "mean_absolute_difference_in_changes_between_members_as_percent_of_their_mean_size": 70.0}, "optB88-vdW against rev-vdW-DF2": {"on_each_member's_sign": {"agree": 2, "disagree": 0}, "on_each_pair's_order": {"agree": 1, "disagree": 0}, "mean_difference": 0.05, "mean_absolute_difference_as_percent_of_the_mean_size": 3.3, "mean_absolute_difference_in_changes_between_members_as_percent_of_their_mean_size": 6.7}, "RPBE against rev-vdW-DF2": {"on_each_member's_sign": {"agree": 2, "disagree": 0}, "on_each_pair's_order": {"agree": 1, "disagree": 0}, "mean_difference": 0.385, "mean_absolute_difference_as_percent_of_the_mean_size": 25.5, "mean_absolute_difference_in_changes_between_members_as_percent_of_their_mean_size": 3.3}}}]}